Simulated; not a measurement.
{"material": "amorphous Ca₀.₈La₀.₂O₁.₁ on Si", "family": "amorphous insulators on silicon, germanium and other cubic channels", "design": {"channel": "Si", "host": "Ca", "guest": "La", "share": 0.2, "nitrogen": 0}, "what": "one cell of amorphous Ca₀.₈La₀.₂O₁.₁", "formula": "Ca40La10O55", "method": "Quenched from the melt with the learned potential PET-MAD, which also gave the vibrations, and relaxed with its cell in r²SCAN (our DFT code). The gap with vibrations is from one snapshot, so its difference from the gap at rest is noisy. A gap is at Γ. It passes over one filled level for every 20 anions, and up to as many empty ones that are spread over fewer than ten atoms. The optical permittivity is from r²SCAN in VASP.", "check_against_measurements": {"summary": "This method failed its check, against internal photoemission from one group on 12 channels and photoemission from seven groups on silicon. Between channels, a change in the insulator's conduction edge over the channel's valence edge was 0.68 eV off (root mean square), where 0.5 was allowed and predicting no change gives 0.70. A change of insulator was 0.69 eV off for electrons, against 0.64, and 0.87 for holes, against 0.92. Without silica, both were about twice as far off as predicting no change. Against internal photoemission, the conduction edges of insulators other than silica lay 0.5 eV too low on silicon, on average, and 0.5 eV too high on germanium. Barriers for holes were 0.7 eV too high on average, and Al₂O₃'s and HfO₂'s on silicon 0.9 to 2.3 eV too high. Nine of the alloy channels weren't compared, SiGe among them. The channel's gap, which the barrier for electrons subtracts, is unchecked, as are the density, the permittivity and the bonds.", "properties": {}}, "caveats": ["By our own rule, a cell is partly crystallised if its cations' strongest Bragg peak is over half a perfect crystal's. Glassy ones have 0.15 to 0.4 of it, and some lie between.", "The hybrid's gaps of these glasses can miss those of real films by about 2 eV either way. Silica's is 9.9 eV against a measured 8.9 (Afanas'ev and Stesmans, 2000)."], "quench_ps": 13.8, "partly_crystallised": false, "density_g_cm3": 3.391, "optical_permittivity_zz": 3.256, "gap_ev": {"r2scan": 2.858, "hse06": 3.799, "dielectric_dependent_pbe0": 4.989, "dielectric_dependent_pbe0_with_vibrations": 4.787}, "cations": {"Ca": {"anions_around": 4.925, "median_bond_angstrom": 2.335}, "La": {"anions_around": 5.5, "median_bond_angstrom": 2.402}}, "largest_force_left_ev_angstrom": 0.034, "structure_from_learned_potential": {"lattice_angstrom": [[12.334, 0.0, 0.0], [0.0, 12.334, 0.0], [0.0, 0.0, 12.334]], "sites_fractional": [["Ca", 0.2653, 0.3885, 0.3887], ["O", 0.1092, 0.311, 0.3292], ["Ca", 0.0848, 0.8987, 0.0341], ["Ca", 0.4374, 0.6535, 0.9494], ["Ca", 0.0437, 0.9181, 0.2842], ["Ca", 0.8765, 0.1527, 0.5145], ["O", 0.8464, 0.3892, 0.8841], ["Ca", 0.3495, 0.5988, 0.5542], ["Ca", 0.41, 0.2462, 0.24], ["La", 0.8753, 0.5063, 0.7072], ["Ca", 0.9705, 0.7074, 0.8783], ["La", 0.3677, 0.9012, 0.6179], ["O", 0.2011, 0.8223, 0.6748], ["O", 0.372, 0.2334, 0.7441], ["O", 0.5476, 0.7813, 0.9776], ["O", 0.6906, 0.9442, 0.0359], ["O", 0.9049, 0.1244, 0.9327], ["Ca", 0.7995, 0.5349, 0.9949], ["O", 0.5711, 0.2156, 0.5575], ["O", 0.7534, 0.0359, 0.4811], ["Ca", 0.5984, 0.1022, 0.4076], ["Ca", 0.4346, 0.4241, 0.74], ["O", 0.3381, 0.2169, 0.3982], ["Ca", 0.046, 0.4338, 0.2033], ["Ca", 0.1362, 0.4341, 0.6829], ["La", 0.3344, 0.4272, 0.0643], ["Ca", 0.2442, 0.9022, 0.8391], ["O", 0.4628, 0.4714, 0.9213], ["O", 0.3328, 0.2335, 0.0673], ["O", 0.8642, 0.2985, 0.38], ["O", 0.3827, 0.4308, 0.247], ["O", 0.041, 0.5541, 0.7921], ["Ca", 0.7663, 0.7395, 0.671], ["O", 0.5397, 0.6902, 0.2954], ["Ca", 0.1614, 0.6526, 0.0686], ["O", 0.1593, 0.2869, 0.5689], ["Ca", 0.3686, 0.6145, 0.275], ["Ca", 0.0104, 0.3502, 0.4795], ["Ca", 0.8601, 0.9957, 0.0897], ["La", 0.3721, 0.1458, 0.9135], ["O", 0.9175, 0.8627, 0.961], ["O", 0.2337, 0.0431, 0.5769], ["Ca", 0.5719, 0.9433, 0.8959], ["Ca", 0.6574, 0.9705, 0.6185], ["O", 0.2855, 0.5347, 0.7118], ["Ca", 0.1774, 0.6661, 0.7626], ["O", 0.7541, 0.5708, 0.5777], ["O", 0.498, 0.4947, 0.5691], ["Ca", 0.0713, 0.639, 0.4236], ["O", 0.9872, 0.3051, 0.0937], ["O", 0.6241, 0.9459, 0.2865], ["O", 0.6974, 0.8743, 0.7768], ["O", 0.9687, 0.5948, 0.0277], ["Ca", 0.6342, 0.0813, 0.1443], ["Ca", 0.3952, 0.1691, 0.558], ["La", 0.8659, 0.9719, 0.81], ["O", 0.5764, 0.2036, 0.263], ["O", 0.3438, 0.623, 0.0954], ["La", 0.6478, 0.381, 0.5608], ["La", 0.7999, 0.8862, 0.3882], ["Ca", 0.7317, 0.7752, 0.9475], ["O", 0.8585, 0.3302, 0.6129], ["O", 0.0943, 0.784, 0.1707], ["O", 0.1674, 0.7624, 0.9191], ["Ca", 0.8278, 0.2667, 0.0345], ["Ca", 0.0314, 0.4341, 0.9419], ["O", 0.411, 0.9672, 0.8035], ["La", 0.875, 0.2359, 0.7751], ["La", 0.0539, 0.9163, 0.5825], ["O", 0.6163, 0.3576, 0.7508], ["O", 0.6989, 0.4041, 0.0924], ["Ca", 0.6179, 0.8098, 0.153], ["O", 0.6755, 0.4765, 0.3657], ["Ca", 0.9184, 0.7002, 0.1722], ["Ca", 0.7199, 0.3106, 0.2633], ["O", 0.8026, 0.6417, 0.8334], ["Ca", 0.6298, 0.548, 0.2061], ["O", 0.4936, 0.9972, 0.5224], ["Ca", 0.9658, 0.1877, 0.256], ["O", 0.1619, 0.469, 0.0645], ["O", 0.0015, 0.815, 0.4392], ["O", 0.9849, 0.0845, 0.6744], ["Ca", 0.6034, 0.3577, 0.9366], ["O", 0.678, 0.8032, 0.5131], ["O", 0.5573, 0.1648, 0.9335], ["Ca", 0.5259, 0.8461, 0.4033], ["O", 0.7339, 0.6682, 0.1092], ["O", 0.008, 0.5146, 0.5526], ["O", 0.4259, 0.7541, 0.5219], ["O", 0.244, 0.5716, 0.4085], ["Ca", 0.6018, 0.6258, 0.4748], ["O", 0.1845, 0.0578, 0.8966], ["O", 0.0422, 0.0435, 0.1408], ["Ca", 0.8437, 0.5022, 0.4217], ["O", 0.959, 0.5679, 0.3009], ["O", 0.9334, 0.828, 0.7022], ["Ca", 0.5802, 0.1861, 0.7426], ["O", 0.0716, 0.3004, 0.8083], ["O", 0.8731, 0.8728, 0.2264], ["O", 0.0101, 0.0652, 0.4108], ["Ca", 0.1719, 0.1551, 0.429], ["O", 0.7402, 0.1021, 0.7295], ["La", 0.159, 0.1637, 0.7158], ["Ca", 0.0746, 0.1663, 0.0086], ["O", 0.7968, 0.1561, 0.1721]]}, "structure_after_r2scan": {"lattice_angstrom": [[12.784, -0.188, -0.181], [-0.188, 12.324, 0.159], [-0.181, 0.159, 12.041]], "sites_fractional": [["Ca", 0.2667, 0.3894, 0.3728], ["O", 0.1132, 0.3089, 0.3185], ["Ca", 0.0746, 0.8975, 0.0359], ["Ca", 0.433, 0.6611, 0.9434], ["Ca", 0.0349, 0.912, 0.2884], ["Ca", 0.8805, 0.1576, 0.5055], ["O", 0.86, 0.3901, 0.8721], ["Ca", 0.356, 0.6015, 0.5509], ["Ca", 0.4319, 0.2611, 0.242], ["La", 0.8902, 0.5134, 0.7018], ["Ca", 0.9701, 0.7038, 0.8876], ["La", 0.355, 0.9105, 0.6152], ["O", 0.194, 0.8365, 0.6864], ["O", 0.3713, 0.2349, 0.7518], ["O", 0.5537, 0.7727, 0.9828], ["O", 0.6942, 0.9367, 0.0387], ["O", 0.9007, 0.1211, 0.9284], ["Ca", 0.7956, 0.5238, 0.9872], ["O", 0.5632, 0.2256, 0.5616], ["O", 0.748, 0.0481, 0.48], ["Ca", 0.5928, 0.1097, 0.4177], ["Ca", 0.4364, 0.4306, 0.7495], ["O", 0.3382, 0.2217, 0.3905], ["Ca", 0.0331, 0.4323, 0.1971], ["Ca", 0.1441, 0.4386, 0.6867], ["La", 0.3268, 0.4388, 0.0586], ["Ca", 0.2387, 0.9046, 0.8519], ["O", 0.4606, 0.4833, 0.9295], ["O", 0.3985, 0.2624, 0.053], ["O", 0.8812, 0.2976, 0.369], ["O", 0.3935, 0.4402, 0.2405], ["O", 0.0491, 0.559, 0.7977], ["Ca", 0.7603, 0.7378, 0.6702], ["O", 0.5445, 0.6843, 0.2952], ["Ca", 0.1554, 0.6528, 0.0772], ["O", 0.1648, 0.2939, 0.5658], ["Ca", 0.3747, 0.6203, 0.2708], ["Ca", 0.0264, 0.36, 0.4655], ["Ca", 0.857, 0.9902, 0.0888], ["La", 0.375, 0.1372, 0.916], ["O", 0.9119, 0.8592, 0.9603], ["O", 0.2369, 0.0556, 0.5745], ["Ca", 0.5717, 0.9368, 0.8994], ["Ca", 0.656, 0.9694, 0.6202], ["O", 0.2913, 0.5458, 0.7165], ["Ca", 0.1793, 0.6719, 0.7652], ["O", 0.7622, 0.5738, 0.5723], ["O", 0.5065, 0.5082, 0.5759], ["Ca", 0.0834, 0.6369, 0.4211], ["O", 0.98, 0.299, 0.0864], ["O", 0.6219, 0.942, 0.2881], ["O", 0.6935, 0.8703, 0.7786], ["O", 0.9627, 0.5832, 0.0367], ["Ca", 0.635, 0.0751, 0.1405], ["Ca", 0.3915, 0.1814, 0.5609], ["La", 0.8581, 0.9712, 0.8055], ["O", 0.5855, 0.1996, 0.2603], ["O", 0.3343, 0.6325, 0.0887], ["La", 0.6453, 0.3885, 0.5834], ["La", 0.781, 0.8991, 0.3844], ["Ca", 0.7316, 0.7683, 0.9475], ["O", 0.8484, 0.3432, 0.6028], ["O", 0.0829, 0.7798, 0.1748], ["O", 0.1506, 0.765, 0.9244], ["Ca", 0.8226, 0.2604, 0.0237], ["Ca", 0.0296, 0.4324, 0.9428], ["O", 0.4031, 0.9572, 0.8135], ["La", 0.8825, 0.2378, 0.7647], ["La", 0.0504, 0.9184, 0.5815], ["O", 0.601, 0.3548, 0.7726], ["O", 0.6972, 0.3911, 0.0877], ["Ca", 0.6258, 0.7993, 0.1559], ["O", 0.6807, 0.466, 0.3633], ["Ca", 0.9131, 0.6899, 0.1795], ["Ca", 0.73, 0.3021, 0.2609], ["O", 0.8079, 0.6405, 0.8313], ["Ca", 0.626, 0.5356, 0.1994], ["O", 0.4957, 0.9971, 0.5303], ["Ca", 0.9677, 0.1832, 0.2486], ["O", 0.1573, 0.4679, 0.0712], ["O", 0.0325, 0.8083, 0.4438], ["O", 0.9844, 0.0955, 0.6736], ["Ca", 0.5655, 0.3375, 0.9678], ["O", 0.6684, 0.8036, 0.5112], ["O", 0.5555, 0.1342, 0.9372], ["Ca", 0.5197, 0.8438, 0.4082], ["O", 0.7353, 0.6557, 0.1097], ["O", 0.024, 0.5136, 0.5587], ["O", 0.3943, 0.7701, 0.5097], ["O", 0.2506, 0.567, 0.4017], ["Ca", 0.6181, 0.6182, 0.4619], ["O", 0.187, 0.0642, 0.9039], ["O", 0.0359, 0.0413, 0.139], ["Ca", 0.8449, 0.4847, 0.4261], ["O", 0.9633, 0.5557, 0.3098], ["O", 0.9146, 0.8394, 0.6847], ["Ca", 0.5852, 0.1816, 0.7512], ["O", 0.077, 0.2997, 0.8117], ["O", 0.8675, 0.864, 0.2336], ["O", 0.0086, 0.063, 0.4116], ["Ca", 0.1732, 0.1576, 0.4229], ["O", 0.7404, 0.1074, 0.7288], ["La", 0.1579, 0.1662, 0.7147], ["Ca", 0.0621, 0.1652, 0.9982], ["O", 0.7971, 0.148, 0.1692]]}, "run_times": ["r²SCAN and HSE06 on the channel's crystal in our DFT code (8 atoms): 26 s on 16 vCPUs (Intel Xeon).", "melt, quench and vibrations of the glass with PET-MAD, 6 runs (105 atoms): 1,251 to 3,013 s each on 4 vCPUs (AMD EPYC, Intel Xeon).", "r²SCAN relaxation of the glass in our DFT code, 6 runs (105 atoms): 116 to 1,186 s each on 16 vCPUs (AMD EPYC, Intel Xeon).", "levels of the glass in our DFT code, once with HSE06 and twice with dielectric-dependent PBE0, 6 runs (105 atoms): 296 to 961 s each on 16 vCPUs (AMD EPYC, Intel Xeon).", "melt and quench of the insulator on the channel with PET-MAD, 10 runs (230 atoms): 523 to 1,324 s each on 16 vCPUs (AMD EPYC, Intel Xeon).", "r²SCAN relaxation of the stack in our DFT code, 10 runs (230 atoms): 202 to 426 s each on 16 vCPUs (AMD EPYC, Intel Xeon)."]}